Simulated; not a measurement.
{"formula": "AgAlSeS", "space_group": "Cc", "property": "electric field gradients and quadrupole couplings", "method": {"name": "r²SCAN", "program": "dft", "known_error": "In our tests on 74 crystals, 83 quadrupole couplings of various elements lay typically 10% from the measured ones, and within 25% four times in five, though small ones can be far off."}, "notes": ["The gradients are for atoms at rest. Vzz is the tensor's principal value of largest size. A coupling is the size of eQVzz/h, for the isotope's tabulated quadrupole moment Q (Stone, IAEA, INDC(NDS)-0833, 2021).", "The remaining notes are on the crystal's structure and ground state.", "r²SCAN puts Cu's and Ag's filled d levels too high, so such a compound's gap is typically 0.6 to 1.1 eV too narrow, and can close."], "caution": "Some of these results are doubtful; see the notes after them.", "values": {"sites": {"Ag": {"Vzz_1e21_V_per_m2": 5.43, "asymmetry": 0.13}, "Al": {"Vzz_1e21_V_per_m2": -0.29, "asymmetry": 0.7, "Vzz_axis": "at 32° to its shortest bond (to S)", "isotope": "27Al", "quadrupole_coupling_size_MHz": 1.04, "highest_NQR_line_MHz": 0.288}, "Se": {"Vzz_1e21_V_per_m2": -11.2, "asymmetry": 0.8}, "S": {"Vzz_1e21_V_per_m2": -4.4, "asymmetry": 0.92, "isotope": "33S", "quadrupole_coupling_size_MHz": 7.38, "highest_NQR_line_MHz": 4.18}}}, "structure": {"cell": {"a": 8.291, "b": 8.303, "c": 6.678, "beta": 127.37}, "sites": [["Ag", "4a", 0, 0.1411, 0], ["Al", "4a", 0.0155, 0.3801, 0.5005], ["Se", "4a", 0.1541, 0.1401, 0.7466], ["S", "4a", 0.1167, 0.4012, 0.2538]], "relaxed_in": "r²SCAN", "starting_structure": "a calculated one, made by putting other elements into a structure from the Materials Project or the Crystallography Open Database and relaxing it with the learned potential PET-OMat"}, "ground_state": {"method": "r²SCAN", "program": "dft", "energy_above_hull_meV_per_atom": 4, "magnetic_order": "none"}, "notes_on_the_results": {"notes": ["By Löwdin's projections, Al's p orbital along the axis of Vzz holds 0.54 electrons, and the two across it 0.55 each on average. These counts move charge from anions to cations, so they compare only between sites with like neighbours, and to about 0.03 electron. So small an imbalance says little about the gradient.", "Where the asymmetry is near 1, Vzz's sign and axis say little."]}, "run_times": {"this_property": ["r²SCAN single point with electric field gradients (8 atoms, 245 k-points): 36 s on 4 vCPUs (Intel Xeon).", "r²SCAN single point (8 atoms, 245 k-points): 14 s on 4 vCPUs (AMD EPYC).", "Together these used 3.3 vCPU-minutes."]}}